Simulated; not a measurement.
{"material": "amorphous As₂₆In₁₂Te₆₂", "family": "selector and phase-change alloys", "design": {"base": "Te", "second": "As", "second_percent": 26, "third": "In", "third_percent": 12, "fourth": null, "fourth_percent": 0}, "nominal_atomic_percent": {"As": 26.0, "In": 12.0, "Te": 62.0}, "method": "One cell of this glass, which learned potentials quenched from the melt and DFT then relaxed. One cell's values scatter about the glass's. The melts were cooled under a load, which was chosen to bring six trial glasses near their measured densities. So fast a quench leaves more disorder than a real glass has, and the composition may really crystallise or unmix. VASP then calculated the cells in r²SCAN+rVV10 at one k-point, without spin. A learned potential proposes how the ions follow a strain or a field, and directions in which it slides are pinned. That can leave one cell's modulus a fifth too high. The moduli are Voigt's averages, an upper bound. Neighbours are counted within 0.4 Å of the sum of their covalent radii but not across four-membered rings, and their means are over the atoms. The mean bond length averages each kind of bond's median. The formation energy is from the elements' crystals and molecules, with no correction. The electrons' responses are plain r²SCAN's. The spectrum is of independent electrons on a finer mesh, with the empty bands raised by HSE06's shift. Tauc's line is fitted where α is 100,000 to 400,000 per cm. The index is at 1550 nm, from that spectrum alone. The index leaves out the defects' absorption, below the Tauc gap or under 0.25 eV in r²SCAN. A nearly gapless cell's index can be a fifth from the others'.", "check_against_measurements": {"summary": "Against measurements on chalcogenide films and glasses, this method's mean error, and its root-mean-square error in a change, were: density 3% low and 4% (32 cases, and 1 with no value); Young's modulus 14% low and 20% (32 cases); index 7% high and 11% (18 cases); dielectric constant κ 4% high and 24% (8 cases, and 2 with no value); Tauc gap 22% low and 29% (27 cases). Over amorphous materials of all sorts, they were 1% high and 2% for 50 bond lengths, and 1% high and 13% for 53 coordination numbers. Between like materials the Tauc gap did no better than predicting no change. There were too few cases to judge dielectric constant κ. No formation energy or thermal conductivity was compared.", "properties": {"density": {"bar": "met", "least_change_taken_as_resolved": "10%"}, "Young's modulus": {"bar": "missed, with an error in a change of 20%, against a bar of 13% and 44% for predicting no change", "least_change_taken_as_resolved": "22%"}, "refractive index": {"bar": "missed, with an error in a change of 11%, against a bar of 3.5% and 22% for predicting no change", "least_change_taken_as_resolved": "13%"}, "mean bond length": {"bar": "missed, with an error in a change of 2.7% among films, against a bar of 2% and 22% for predicting no change", "least_change_taken_as_resolved": "4%"}, "mean coordination number": {"bar": "missed, with an error in a change of 13% (15% among films), against a bar of 10% and 69% for predicting no change", "least_change_taken_as_resolved": "17%"}}, "failed": {"Tauc gap, between like materials": "an error in a change of 29%, against a bar of 9% and 24% for predicting no change"}}, "atoms_in_the_cell": {"As": 26, "In": 12, "Te": 62}, "density_g_per_cm3": 5.628, "youngs_modulus_gpa": 24.642, "mean_coordination": 2.78, "mean_bond_length_angstrom": 2.756, "formation_energy_ev_per_atom": -0.022, "refractive_index": 4.385, "tauc_gap_ev": 0.713, "bulk_modulus_gpa": 18.127, "shear_modulus_gpa": 9.675, "electronic_dielectric_constant": 16.218, "hse06_gap_between_levels_at_gamma_ev": 0.697, "failures": [], "structure_from_the_learned_potential": {"cubic_cell_side_angstrom": 14.813, "positions_angstrom": {"As": [[6.861, 0.811, 11.184], [7.963, 12.565, 6.325], [0.177, 11.79, 5.047], [14.014, 10.55, 12.342], [12.934, 11.986, 6.481], [10.757, 11.105, 11.204], [13.941, 2.692, 6.06], [13.551, 4.251, 4.209], [9.383, 0.776, 7.901], [10.056, 1.494, 5.661], [13.478, 10.445, 8.369], [6.737, 10.891, 12.837], [0.369, 14.096, 4.037], [4.571, 12.277, 6.785], [5.034, 7.869, 2.46], [10.116, 13.224, 7.589], [13.278, 0.447, 5.186], [1.595, 10.154, 12.79], [12.561, 1.647, 10.373], [8.306, 5.74, 1.702], [3.73, 10.058, 6.094], [9.218, 6.072, 8.81], [4.489, 9.19, 8.284], [8.385, 3.267, 5.309], [12.868, 8.594, 14.426], [4.51, 13.67, 4.73]], "In": [[3.79, 3.037, 12.521], [2.503, 4.923, 4.489], [11.589, 8.34, 3.262], [9.658, 1.295, 14.328], [6.005, 6.313, 6.267], [3.631, 12.779, 10.682], [6.009, 2.168, 0.577], [8.077, 4.808, 12.646], [4.247, 9.545, 0.506], [0.99, 7.566, 1.776], [0.802, 4.071, 9.266], [10.995, 12.298, 0.613]], "Te": [[6.361, 12.207, 10.549], [9.854, 13.358, 10.209], [0.309, 1.466, 9.998], [1.937, 7.68, 4.355], [5.39, 12.239, 1.123], [5.354, 0.355, 13.303], [8.45, 2.305, 1.829], [2.697, 6.097, 0.192], [5.363, 4.652, 4.03], [8.323, 13.887, 4.026], [13.217, 6.595, 1.356], [3.325, 12.06, 3.055], [10.947, 9.802, 8.919], [7.062, 9.978, 8.72], [2.741, 3.871, 7.179], [12.751, 14.572, 12.517], [0.585, 5.485, 13.302], [9.016, 2.311, 11.684], [5.756, 9.035, 4.775], [11.862, 7.458, 12.282], [9.854, 10.354, 4.742], [14.689, 6.75, 6.75], [7.221, 6.327, 10.476], [0.83, 3.34, 2.932], [8.945, 13.43, 14.003], [2.452, 0.234, 0.685], [13.592, 11.033, 2.916], [3.784, 6.497, 7.99], [11.567, 3.19, 2.854], [13.256, 5.51, 8.884], [2.385, 10.445, 9.427], [11.633, 3.182, 7.225], [10.006, 5.608, 14.497], [7.379, 8.327, 1.382], [7.656, 11.302, 2.615], [6.023, 2.093, 5.598], [14.156, 8.291, 10.936], [6.89, 14.75, 7.543], [13.647, 12.913, 0.025], [12.585, 0.652, 2.108], [11.132, 12.594, 3.556], [7.728, 4.11, 7.759], [3.997, 1.688, 2.444], [2.057, 12.926, 7.546], [13.594, 14.236, 7.638], [12.606, 8.392, 6.023], [8.824, 9.478, 12.091], [2.32, 0.259, 5.531], [14.193, 12.278, 10.314], [5.028, 8.925, 12.683], [10.619, 9.444, 0.683], [5.658, 4.656, 14.078], [5.219, 2.598, 10.082], [12.314, 3.81, 11.748], [2.423, 5.465, 11.202], [1.464, 2.216, 13.89], [2.387, 12.628, 13.129], [9.859, 6.061, 3.761], [8.359, 7.804, 6.999], [3.541, 0.389, 9.152], [1.42, 10.195, 0.67], [12.425, 2.015, 14.29]]}}, "structure_relaxed_by_dft": {"cubic_cell_side_angstrom": 14.911, "positions_angstrom": {"As": [[6.905, 0.914, 11.283], [7.968, 12.666, 6.404], [0.255, 11.992, 5.096], [14.081, 10.522, 12.312], [13.125, 12.152, 6.545], [10.931, 11.317, 11.204], [14.003, 2.779, 6.102], [13.697, 4.191, 4.1], [9.404, 0.799, 7.882], [10.053, 1.499, 5.602], [13.68, 10.521, 8.385], [6.949, 10.984, 12.964], [0.485, 14.325, 4.16], [4.617, 12.274, 6.918], [4.988, 7.888, 2.509], [10.189, 13.33, 7.533], [13.41, 0.508, 5.298], [1.572, 10.398, 12.883], [12.563, 1.82, 10.317], [8.329, 5.692, 1.794], [3.796, 10.05, 6.177], [9.075, 6.033, 9.043], [4.636, 9.169, 8.355], [8.433, 3.321, 5.312], [12.902, 8.741, 14.513], [4.469, 13.793, 4.904]], "In": [[3.778, 2.975, 12.684], [2.511, 4.996, 4.434], [11.466, 8.37, 3.269], [9.783, 1.263, 14.314], [6.048, 6.334, 6.326], [3.796, 12.903, 10.875], [6.119, 1.976, 0.702], [8.013, 4.838, 12.868], [4.313, 9.721, 0.581], [1.005, 7.748, 1.729], [0.711, 4.176, 9.317], [10.979, 12.334, 0.596]], "Te": [[6.541, 12.406, 10.713], [10.004, 13.554, 10.135], [0.256, 1.586, 10.141], [1.902, 7.765, 4.365], [5.36, 12.368, 1.244], [5.318, 0.334, 13.395], [8.626, 2.121, 1.807], [2.649, 6.119, 0.231], [5.396, 4.724, 4.014], [8.27, 13.87, 4.029], [13.295, 6.802, 1.407], [3.333, 12.13, 3.213], [11.14, 9.987, 8.956], [7.105, 10.118, 8.915], [2.634, 3.998, 7.164], [12.738, 14.85, 12.35], [0.566, 5.341, 13.438], [9.066, 2.443, 11.75], [5.8, 9.024, 4.802], [11.969, 7.496, 12.392], [9.988, 10.537, 4.7], [14.652, 6.733, 6.617], [7.063, 6.31, 10.684], [0.944, 3.22, 2.971], [8.94, 13.515, 14.079], [2.72, 0.02, 0.539], [13.787, 11.371, 2.936], [3.843, 6.447, 8.091], [11.856, 2.902, 2.761], [13.235, 5.567, 8.854], [2.694, 10.402, 9.635], [11.598, 3.261, 7.058], [10.007, 5.661, 14.653], [7.347, 8.175, 1.381], [7.798, 11.349, 2.78], [6.039, 2.199, 5.495], [14.252, 8.246, 10.953], [6.906, 14.843, 7.542], [13.572, 12.851, 14.694], [12.904, 0.354, 1.85], [11.388, 12.854, 3.497], [7.709, 4.072, 7.788], [4.064, 1.458, 2.536], [2.165, 12.805, 7.779], [13.804, 14.422, 7.718], [12.727, 8.552, 5.87], [9.006, 9.602, 12.025], [2.335, 0.223, 5.884], [14.349, 12.268, 10.3], [5.144, 9.082, 12.863], [10.589, 9.468, 0.662], [5.643, 4.499, 14.346], [5.215, 2.623, 10.19], [12.331, 3.872, 11.895], [2.381, 5.463, 11.317], [1.506, 2.12, 14.144], [1.879, 13.009, 12.861], [9.894, 6.084, 3.837], [8.341, 7.837, 7.256], [3.573, 0.416, 9.344], [1.465, 10.411, 0.688], [12.54, 2.042, 14.309]]}}, "run_times": ["melt and quench on a learned NEP in LAMMPS, and an anneal on PET-MAD-S 1.6, 6 runs (100 atoms): 973 to 1,178 s each on 4 vCPUs (AMD EPYC, Intel Xeon).", "r²SCAN+rVV10 relaxation in VASP, 6 runs (100 atoms): 904 to 1,643 s each on 16 vCPUs (AMD EPYC, Intel Xeon).", "r²SCAN response to a field in VASP, 2 runs (100 atoms): 2,010 to 3,789 s each on 16 vCPUs (Intel Xeon).", "r²SCAN+rVV10 force constants in VASP, 2 runs (100 atoms): 1,011 to 1,181 s each on 16 vCPUs (AMD EPYC).", "r²SCAN+rVV10 elastic constants in VASP, 6 runs (100 atoms): 781 to 1,259 s each on 16 vCPUs (AMD EPYC, Intel Xeon).", "HSE06 levels in VASP, 4 runs (100 atoms): 164 to 281 s each on 16 vCPUs (AMD EPYC, Intel Xeon).", "r²SCAN optical spectrum in VASP, 4 runs (100 atoms): 633 to 786 s each on 16 vCPUs (AMD EPYC, Intel Xeon).", "r²SCAN response to a field in VASP, with no result, 2 runs: 69 to 140 s each on 16 vCPUs (AMD EPYC, Intel Xeon)."]}